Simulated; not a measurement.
{"material": "monolayer PtSe₂ on CuZn(110)", "family": "contacts to monolayer semiconductors", "design": {"channel": "PtSe2", "contact": "CuZn", "face": null}, "system": "monolayer PtSe₂ on CuZn(110)", "channel": "PtSe₂", "contact": "CuZn", "contact_structure": "B2", "contact_face": "(110)", "method": "One unstrained sheet on a slab of the contact, relaxed in r²SCAN+rVV10 by our DFT code, with 0.1 eV of Gaussian smearing, from a structure that the learned potential PET-MAD had chosen and relaxed. The free sheet's HSE06 band edges, with spin–orbit shifts from r²SCAN in VASP, are placed by the electrostatic potential at the sheet's innermost atoms. The values are the cells' weighted mean.", "check_against_measurements": {"summary": "Against published spectra of 18 monolayers on clean conductors (such as those of Bruix et al.), hole barriers were 0.20 eV off (root mean square, and 0.64 at worst), and the change from one channel to another 0.13 eV off, while three monolayer transistors' electron barriers (Xing et al. and Liu et al.) were 0.16 to 0.63 eV under the calculated ones. The change from one contact to another is much less sure: in those spectra it was 0.23 eV off, no better than predicting no change (0.20), and in devices, mostly of thicker flakes that were calculated as one sheet, it was 0.34 eV off against 0.42, a gain that rests on one laboratory's series, with only 5 of 14 large calculated changes measured at half their size or more. One more measured contact gave no result, as its relaxation didn't settle. A later comparison, with one spectrum each of MoSSe, WSSe, PtTe₂, phosphorene, arsenene and PbI₂ (such as that of Sakano et al.), was worse: their hole barriers were 0.38 eV off (0.73 for phosphorene), and a change of channel 0.41 eV, against 0.73 for predicting none. Beyond those, only the dichalcogenides of Mo and W, PtSe₂, InSe and GaSe were compared. The other properties, the metallic compounds and most of the other contacts weren't.", "properties": {"electron barrier": {"bar": "missed, with an error of 0.23 eV in a change of contact in spectra, against 0.20 for predicting no change, though it met the bar in devices and, over all the spectra, for a change of channel", "least_change_taken_as_resolved": "0.45 eV"}, "hole barrier": {"bar": "missed, with an error of 0.23 eV in a change of contact in spectra, against 0.20 for predicting no change, though it met the bar in devices and, over all the spectra, for a change of channel", "least_change_taken_as_resolved": "0.45 eV"}}, "failed": {"a barrier's change between two contacts, against spectra": "an error in a change of 0.23 eV, against a bar of 0.40 and 0.20 for predicting no change, though it beat that against devices"}}, "limits": "This is an ideal, clean and static contact to an undoped sheet, unlike a metal that is evaporated straight onto one. The free sheet's edges are moved rigidly, which leaves out the contact's screening of the gap and the mixing of their states. Barriers read from transistors can be far lower. Only pure Fe, Co and Ni have spin, and no charge density wave is looked for, though a contact's free top layer can relax into one. The sheet can shift one thin slab's work function by up to about 0.3 eV.", "caution": "Some of these results are doubtful; see the notes after them.", "definitions": "The electron barrier is the sheet's conduction edge less the Fermi level, and the hole barrier the Fermi level less its valence edge. The spacing is between the two facing planes of atoms. The work of separation parts the two without letting either relax.", "free_sheet": {"structure": "1T", "lattice_A": [3.684, 3.684], "ionisation_energy_eV": 5.874, "electron_affinity_eV": 4.133}, "values": {"electron_barrier_eV": 0.899, "hole_barrier_eV": 0.842, "work_function_of_slab_underside_eV": 4.795, "vacuum_level_change_on_adding_sheet_eV": 0.065, "rigid_work_of_separation_J_per_m2": 0.873, "spacing_between_outer_planes_A": 2.412}, "cells": [{"contact_thickness": "5 planes", "contact_strains": [0.0197, -0.0344], "area_A2": 94.05, "weight": 0.5, "values": {"electron_barrier_eV": 0.899, "hole_barrier_eV": 0.842, "work_function_of_slab_underside_eV": 4.79, "vacuum_level_change_on_adding_sheet_eV": 0.074, "rigid_work_of_separation_J_per_m2": 0.88, "spacing_between_outer_planes_A": 2.413}, "largest_force_eV_per_A": 0.022, "structure_from_learned_potential": {"cell_A": [[-1.842, 9.572, 0.0], [-9.211, -3.191, 0.0], [0.0, 0.0, 27.806]], "symbols": ["Pt", "Se", "Se", "Pt", "Se", "Se", "Pt", "Se", "Se", "Pt", "Se", "Se", "Pt", "Se", "Se", "Pt", "Se", "Se", "Pt", "Se", "Se", "Pt", "Se", "Se", "Zn", "Zn", "Zn", "Zn", "Zn", "Zn", "Zn", "Zn", "Cu", "Cu", "Cu", "Cu", "Cu", "Cu", "Cu", "Cu", "Zn", "Zn", "Zn", "Zn", "Zn", "Zn", "Zn", "Zn", "Cu", "Cu", "Cu", "Cu", "Cu", "Cu", "Cu", "Cu", "Zn", "Zn", "Zn", "Zn", "Zn", "Zn", "Zn", "Zn", "Cu", "Cu", "Cu", "Cu", "Cu", "Cu", "Cu", "Cu", "Zn", "Zn", "Zn", "Zn", "Zn", "Zn", "Zn", "Zn", "Cu", "Cu", "Cu", "Cu", "Cu", "Cu", "Cu", "Cu", "Zn", "Zn", "Zn", "Zn", "Zn", "Zn", "Zn", "Zn", "Cu", "Cu", "Cu", "Cu", "Cu", "Cu", "Cu", "Cu"], "positions_A": [[-15.386, 3.281, 19.372], [-15.4, 5.38, 20.75], [-13.529, 4.356, 17.99], [-17.238, 6.482, 19.422], [-17.208, 8.602, 20.767], [-15.379, 7.542, 18.116], [-11.688, 3.311, 19.414], [-11.709, 5.417, 20.791], [-9.827, 4.376, 18.131], [-13.557, 6.477, 19.453], [-13.554, 8.614, 20.802], [-11.758, 7.584, 18.106], [-15.366, 9.676, 19.425], [-15.384, 11.824, 20.731], [-13.49, 10.764, 18.076], [-8.008, 3.287, 19.446], [-7.988, 5.43, 20.762], [-6.167, 4.293, 18.033], [-9.864, 6.495, 19.452], [-9.855, 8.62, 20.799], [-8.051, 7.54, 18.078], [-11.704, 9.682, 19.476], [-11.712, 11.822, 20.806], [-9.887, 10.739, 18.086], [-4.589, -1.554, 15.451], [-8.504, -0.392, 15.471], [0.043, -0.014, 15.467], [-3.887, 1.224, 15.539], [-7.874, 2.389, 15.484], [-3.258, 3.928, 15.501], [-7.178, 5.219, 15.474], [-2.526, 6.763, 15.429], [-6.212, 0.448, 15.702], [-10.182, 1.582, 15.74], [-1.547, 1.938, 15.76], [-5.605, 3.226, 15.741], [-9.468, 4.385, 15.756], [-4.838, 5.979, 15.717], [-6.868, -2.361, 15.746], [-2.265, -0.814, 15.741], [-4.49, 7.379, 13.68], [-6.563, -0.997, 13.68], [-9.096, 5.783, 13.68], [-1.957, 0.598, 13.68], [-5.872, 1.795, 13.68], [-1.266, 3.39, 13.68], [-5.181, 4.587, 13.68], [-9.787, 2.991, 13.68], [-4.26, -0.199, 13.318], [-8.175, 0.997, 13.318], [-8.866, -1.795, 13.318], [-3.569, 2.592, 13.318], [-7.484, 3.789, 13.318], [-2.878, 5.384, 13.318], [-6.793, 6.581, 13.318], [-2.188, 8.177, 13.318], [-2.533, 6.78, 11.237], [-4.606, -1.595, 11.237], [-7.139, 5.185, 11.237], [0.0, 0.0, 11.237], [-3.915, 1.197, 11.237], [-8.52, -0.399, 11.237], [-3.224, 3.988, 11.237], [-7.829, 2.393, 11.237], [-2.303, -0.798, 11.615], [-6.218, 0.399, 11.615], [-6.908, -2.393, 11.615], [-1.612, 1.994, 11.615], [-5.527, 3.191, 11.615], [-10.132, 1.595, 11.615], [-4.836, 5.983, 11.615], [-9.441, 4.387, 11.615], [-9.787, 2.991, 9.486], [-4.49, 7.379, 9.486], [-5.181, 4.587, 9.486], [-9.096, 5.783, 9.486], [-1.957, 0.598, 9.486], [-6.563, -0.997, 9.486], [-1.266, 3.39, 9.486], [-5.872, 1.795, 9.486], [-2.188, 8.177, 9.121], [-4.26, -0.199, 9.121], [-6.793, 6.581, 9.121], [-8.866, -1.795, 9.121], [-3.569, 2.592, 9.121], [-8.175, 0.997, 9.121], [-2.878, 5.384, 9.121], [-7.484, 3.789, 9.121], [-7.829, 2.393, 7.0], [-2.533, 6.78, 7.0], [-3.224, 3.988, 7.0], [-7.139, 5.185, 7.0], [0.0, 0.0, 7.0], [-4.606, -1.595, 7.0], [-8.52, -0.399, 7.0], [-3.915, 1.197, 7.0], [-9.441, 4.387, 7.394], [-2.303, -0.798, 7.394], [-4.836, 5.983, 7.394], [-6.908, -2.393, 7.394], [-1.612, 1.994, 7.394], [-6.218, 0.399, 7.394], [-10.132, 1.595, 7.394], [-5.527, 3.191, 7.394]]}, "structure_after_dft": {"cell_A": [[-1.842, 9.572, 0.0], [-9.211, -3.191, 0.0], [0.0, 0.0, 27.806]], "symbols": ["Pt", "Se", "Se", "Pt", "Se", "Se", "Pt", "Se", "Se", "Pt", "Se", "Se", "Pt", "Se", "Se", "Pt", "Se", "Se", "Pt", "Se", "Se", "Pt", "Se", "Se", "Zn", "Zn", "Zn", "Zn", "Zn", "Zn", "Zn", "Zn", "Cu", "Cu", "Cu", "Cu", "Cu", "Cu", "Cu", "Cu", "Zn", "Zn", "Zn", "Zn", "Zn", "Zn", "Zn", "Zn", "Cu", "Cu", "Cu", "Cu", "Cu", "Cu", "Cu", "Cu", "Zn", "Zn", "Zn", "Zn", "Zn", "Zn", "Zn", "Zn", "Cu", "Cu", "Cu", "Cu", "Cu", "Cu", "Cu", "Cu", "Zn", "Zn", "Zn", "Zn", "Zn", "Zn", "Zn", "Zn", "Cu", "Cu", "Cu", "Cu", "Cu", "Cu", "Cu", "Cu", "Zn", "Zn", "Zn", "Zn", "Zn", "Zn", "Zn", "Zn", "Cu", "Cu", "Cu", "Cu", "Cu", "Cu", "Cu", "Cu"], "positions_A": [[-15.352, 3.293, 19.336], [-15.369, 5.394, 20.707], [-13.503, 4.375, 17.939], [-17.195, 6.501, 19.363], [-17.178, 8.616, 20.703], [-15.319, 7.563, 18.086], [-11.655, 3.328, 19.352], [-11.672, 5.422, 20.724], [-9.783, 4.391, 18.085], [-13.522, 6.48, 19.42], [-13.508, 8.65, 20.736], [-11.732, 7.571, 18.035], [-15.328, 9.705, 19.375], [-15.341, 11.841, 20.673], [-13.449, 10.779, 18.003], [-7.98, 3.282, 19.394], [-7.956, 5.43, 20.698], [-6.147, 4.314, 17.98], [-9.824, 6.513, 19.405], [-9.816, 8.644, 20.726], [-8.006, 7.554, 18.03], [-11.664, 9.687, 19.399], [-11.682, 11.813, 20.729], [-9.835, 10.736, 17.988], [-4.59, -1.558, 15.483], [-8.518, -0.402, 15.497], [0.023, -0.006, 15.513], [-3.9, 1.211, 15.556], [-7.877, 2.395, 15.513], [-3.261, 3.943, 15.528], [-7.18, 5.222, 15.51], [-2.534, 6.767, 15.465], [-6.232, 0.442, 15.656], [-10.178, 1.588, 15.697], [-1.58, 1.96, 15.727], [-5.602, 3.225, 15.708], [-9.47, 4.387, 15.726], [-4.833, 5.968, 15.677], [-6.88, -2.348, 15.723], [-2.277, -0.831, 15.706], [-4.49, 7.379, 13.66], [-6.563, -0.997, 13.66], [-9.096, 5.783, 13.66], [-1.957, 0.598, 13.66], [-5.872, 1.795, 13.66], [-1.266, 3.39, 13.66], [-5.181, 4.587, 13.66], [-9.787, 2.991, 13.66], [-4.26, -0.199, 13.389], [-8.175, 0.997, 13.389], [-8.866, -1.795, 13.389], [-3.569, 2.592, 13.389], [-7.484, 3.789, 13.389], [-2.878, 5.384, 13.389], [-6.793, 6.581, 13.389], [-2.188, 8.177, 13.389], [-2.533, 6.78, 11.308], [-4.606, -1.595, 11.308], [-7.139, 5.185, 11.308], [0.0, 0.0, 11.308], [-3.915, 1.197, 11.308], [-8.52, -0.399, 11.308], [-3.224, 3.988, 11.308], [-7.829, 2.393, 11.308], [-2.303, -0.798, 11.61], [-6.218, 0.399, 11.61], [-6.908, -2.393, 11.61], [-1.612, 1.994, 11.61], [-5.527, 3.191, 11.61], [-10.132, 1.595, 11.61], [-4.836, 5.983, 11.61], [-9.441, 4.387, 11.61], [-9.787, 2.991, 9.496], [-4.49, 7.379, 9.496], [-5.181, 4.587, 9.496], [-9.096, 5.783, 9.496], [-1.957, 0.598, 9.496], [-6.563, -0.997, 9.496], [-1.266, 3.39, 9.496], [-5.872, 1.795, 9.496], [-2.188, 8.177, 9.2], [-4.26, -0.199, 9.2], [-6.793, 6.581, 9.2], [-8.866, -1.795, 9.2], [-3.569, 2.592, 9.2], [-8.175, 0.997, 9.2], [-2.878, 5.384, 9.2], [-7.484, 3.789, 9.2], [-7.829, 2.393, 7.077], [-2.533, 6.78, 7.077], [-3.224, 3.988, 7.077], [-7.139, 5.185, 7.077], [0.0, 0.0, 7.077], [-4.606, -1.595, 7.077], [-8.52, -0.399, 7.077], [-3.915, 1.197, 7.077], [-9.441, 4.387, 7.43], [-2.303, -0.798, 7.43], [-4.836, 5.983, 7.43], [-6.908, -2.393, 7.43], [-1.612, 1.994, 7.43], [-6.218, 0.399, 7.43], [-10.132, 1.595, 7.43], [-5.527, 3.191, 7.43]]}}, {"contact_thickness": "6 planes", "contact_strains": [0.0197, -0.0344], "area_A2": 94.05, "weight": 0.5, "values": {"electron_barrier_eV": 0.899, "hole_barrier_eV": 0.842, "work_function_of_slab_underside_eV": 4.8, "vacuum_level_change_on_adding_sheet_eV": 0.057, "rigid_work_of_separation_J_per_m2": 0.866, "spacing_between_outer_planes_A": 2.41}, "largest_force_eV_per_A": 0.013, "structure_from_learned_potential": {"cell_A": [[-1.842, 9.572, 0.0], [-9.211, -3.191, 0.0], [0.0, 0.0, 29.987]], "symbols": ["Pt", "Se", "Se", "Pt", "Se", "Se", "Pt", "Se", "Se", "Pt", "Se", "Se", "Pt", "Se", "Se", "Pt", "Se", "Se", "Pt", "Se", "Se", "Pt", "Se", "Se", "Zn", "Zn", "Zn", "Zn", "Zn", "Zn", "Zn", "Zn", "Cu", "Cu", "Cu", "Cu", "Cu", "Cu", "Cu", "Cu", "Zn", "Zn", "Zn", "Zn", "Zn", "Zn", "Zn", "Zn", "Cu", "Cu", "Cu", "Cu", "Cu", "Cu", "Cu", "Cu", "Zn", "Zn", "Zn", "Zn", "Zn", "Zn", "Zn", "Zn", "Cu", "Cu", "Cu", "Cu", "Cu", "Cu", "Cu", "Cu", "Zn", "Zn", "Zn", "Zn", "Zn", "Zn", "Zn", "Zn", "Cu", "Cu", "Cu", "Cu", "Cu", "Cu", "Cu", "Cu", "Zn", "Zn", "Zn", "Zn", "Zn", "Zn", "Zn", "Zn", "Cu", "Cu", "Cu", "Cu", "Cu", "Cu", "Cu", "Cu", "Zn", "Zn", "Zn", "Zn", "Zn", "Zn", "Zn", "Zn", "Cu", "Cu", "Cu", "Cu", "Cu", "Cu", "Cu", "Cu"], "positions_A": [[-10.749, 5.679, 21.546], [-10.728, 7.77, 22.924], [-8.897, 6.759, 20.169], [-12.58, 8.841, 21.615], [-12.576, 10.974, 22.986], [-10.757, 9.896, 20.302], [-7.053, 5.654, 21.52], [-7.023, 7.771, 22.862], [-5.184, 6.673, 20.154], [-8.894, 8.851, 21.58], [-8.89, 10.979, 22.933], [-7.076, 9.938, 20.157], [-10.739, 12.04, 21.608], [-10.737, 14.195, 22.896], [-8.904, 13.052, 20.207], [-3.367, 5.666, 21.632], [-3.384, 7.832, 22.9], [-1.544, 6.729, 20.269], [-5.211, 8.839, 21.505], [-5.23, 10.928, 22.905], [-3.378, 9.943, 20.15], [-7.064, 12.035, 21.58], [-7.093, 14.172, 22.926], [-5.199, 13.127, 20.338], [-4.636, -1.593, 17.865], [-8.527, -0.407, 17.892], [-0.029, -0.008, 17.883], [-3.908, 1.223, 17.884], [-7.825, 2.379, 17.887], [-3.213, 4.0, 17.899], [-7.137, 5.169, 17.871], [-2.519, 6.774, 17.891], [-6.21, 0.406, 17.581], [-10.13, 1.592, 17.484], [-1.613, 1.997, 17.487], [-5.52, 3.216, 17.484], [-9.435, 4.388, 17.496], [-4.844, 6.012, 17.63], [-6.927, -2.444, 17.658], [-2.32, -0.816, 17.512], [-4.49, 7.379, 15.446], [-6.563, -0.997, 15.446], [-9.096, 5.783, 15.446], [-1.957, 0.598, 15.446], [-5.872, 1.795, 15.446], [-1.266, 3.39, 15.446], [-5.181, 4.587, 15.446], [-9.787, 2.991, 15.446], [-4.26, -0.199, 15.836], [-8.175, 0.997, 15.836], [-8.866, -1.795, 15.836], [-3.569, 2.592, 15.836], [-7.484, 3.789, 15.836], [-2.878, 5.384, 15.836], [-6.793, 6.581, 15.836], [-2.188, 8.177, 15.836], [-2.533, 6.78, 13.704], [-4.606, -1.595, 13.704], [-7.139, 5.185, 13.704], [0.0, 0.0, 13.704], [-3.915, 1.197, 13.704], [-8.52, -0.399, 13.704], [-3.224, 3.988, 13.704], [-7.829, 2.393, 13.704], [-2.303, -0.798, 13.32], [-6.218, 0.399, 13.32], [-6.908, -2.393, 13.32], [-1.612, 1.994, 13.32], [-5.527, 3.191, 13.32], [-10.132, 1.595, 13.32], [-4.836, 5.983, 13.32], [-9.441, 4.387, 13.32], [-9.787, 2.991, 11.238], [-4.49, 7.379, 11.238], [-5.181, 4.587, 11.238], [-9.096, 5.783, 11.238], [-1.957, 0.598, 11.238], [-6.563, -0.997, 11.238], [-1.266, 3.39, 11.238], [-5.872, 1.795, 11.238], [-2.188, 8.177, 11.622], [-4.26, -0.199, 11.622], [-6.793, 6.581, 11.622], [-8.866, -1.795, 11.622], [-3.569, 2.592, 11.622], [-8.175, 0.997, 11.622], [-2.878, 5.384, 11.622], [-7.484, 3.789, 11.622], [-7.829, 2.393, 9.487], [-2.533, 6.78, 9.487], [-3.224, 3.988, 9.487], [-7.139, 5.185, 9.487], [0.0, 0.0, 9.487], [-4.606, -1.595, 9.487], [-8.52, -0.399, 9.487], [-3.915, 1.197, 9.487], [-9.441, 4.387, 9.12], [-2.303, -0.798, 9.12], [-4.836, 5.983, 9.12], [-6.908, -2.393, 9.12], [-1.612, 1.994, 9.12], [-6.218, 0.399, 9.12], [-10.132, 1.595, 9.12], [-5.527, 3.191, 9.12], [-5.872, 1.795, 7.0], [-9.787, 2.991, 7.0], [-1.266, 3.39, 7.0], [-5.181, 4.587, 7.0], [-9.096, 5.783, 7.0], [-4.49, 7.379, 7.0], [-6.563, -0.997, 7.0], [-1.957, 0.598, 7.0], [-7.484, 3.789, 7.393], [-2.188, 8.177, 7.393], [-2.878, 5.384, 7.393], [-6.793, 6.581, 7.393], [-8.866, -1.795, 7.393], [-4.26, -0.199, 7.393], [-8.175, 0.997, 7.393], [-3.569, 2.592, 7.393]]}, "structure_after_dft": {"cell_A": [[-1.842, 9.572, 0.0], [-9.211, -3.191, 0.0], [0.0, 0.0, 29.987]], "symbols": ["Pt", "Se", "Se", "Pt", "Se", "Se", "Pt", "Se", "Se", "Pt", "Se", "Se", "Pt", "Se", "Se", "Pt", "Se", "Se", "Pt", "Se", "Se", "Pt", "Se", "Se", "Zn", "Zn", "Zn", "Zn", "Zn", "Zn", "Zn", "Zn", "Cu", "Cu", "Cu", "Cu", "Cu", "Cu", "Cu", "Cu", "Zn", "Zn", "Zn", "Zn", "Zn", "Zn", "Zn", "Zn", "Cu", "Cu", "Cu", "Cu", "Cu", "Cu", "Cu", "Cu", "Zn", "Zn", "Zn", "Zn", "Zn", "Zn", "Zn", "Zn", "Cu", "Cu", "Cu", "Cu", "Cu", "Cu", "Cu", "Cu", "Zn", "Zn", "Zn", "Zn", "Zn", "Zn", "Zn", "Zn", "Cu", "Cu", "Cu", "Cu", "Cu", "Cu", "Cu", "Cu", "Zn", "Zn", "Zn", "Zn", "Zn", "Zn", "Zn", "Zn", "Cu", "Cu", "Cu", "Cu", "Cu", "Cu", "Cu", "Cu", "Zn", "Zn", "Zn", "Zn", "Zn", "Zn", "Zn", "Zn", "Cu", "Cu", "Cu", "Cu", "Cu", "Cu", "Cu", "Cu"], "positions_A": [[-10.748, 5.679, 21.416], [-10.762, 7.746, 22.807], [-8.881, 6.776, 20.106], [-12.591, 8.827, 21.5], [-12.564, 10.981, 22.852], [-10.758, 9.881, 20.198], [-7.06, 5.646, 21.428], [-7.022, 7.772, 22.758], [-5.19, 6.656, 20.072], [-8.898, 8.86, 21.514], [-8.888, 11.013, 22.826], [-7.099, 9.948, 20.056], [-10.732, 12.042, 21.481], [-10.749, 14.181, 22.779], [-8.886, 13.063, 20.06], [-3.359, 5.678, 21.524], [-3.388, 7.854, 22.761], [-1.517, 6.737, 20.115], [-5.22, 8.838, 21.381], [-5.227, 10.915, 22.786], [-3.397, 9.919, 19.97], [-7.061, 12.048, 21.478], [-7.094, 14.182, 22.818], [-5.196, 13.137, 20.232], [-4.612, -1.584, 17.763], [-8.507, -0.402, 17.789], [0.029, -0.005, 17.756], [-3.898, 1.227, 17.777], [-7.827, 2.362, 17.778], [-3.226, 3.993, 17.797], [-7.171, 5.178, 17.764], [-2.568, 6.774, 17.78], [-6.192, 0.403, 17.649], [-10.142, 1.59, 17.554], [-1.6, 1.986, 17.557], [-5.535, 3.223, 17.546], [-9.453, 4.354, 17.584], [-4.878, 5.994, 17.666], [-6.896, -2.405, 17.695], [-2.288, -0.79, 17.596], [-4.49, 7.379, 15.533], [-6.563, -0.997, 15.533], [-9.096, 5.783, 15.533], [-1.957, 0.598, 15.533], [-5.872, 1.795, 15.533], [-1.266, 3.39, 15.533], [-5.181, 4.587, 15.533], [-9.787, 2.991, 15.533], [-4.26, -0.199, 15.743], [-8.175, 0.997, 15.743], [-8.866, -1.795, 15.743], [-3.569, 2.592, 15.743], [-7.484, 3.789, 15.743], [-2.878, 5.384, 15.743], [-6.793, 6.581, 15.743], [-2.188, 8.177, 15.743], [-2.533, 6.78, 13.667], [-4.606, -1.595, 13.667], [-7.139, 5.185, 13.667], [0.0, 0.0, 13.667], [-3.915, 1.197, 13.667], [-8.52, -0.399, 13.667], [-3.224, 3.988, 13.667], [-7.829, 2.393, 13.667], [-2.303, -0.798, 13.427], [-6.218, 0.399, 13.427], [-6.908, -2.393, 13.427], [-1.612, 1.994, 13.427], [-5.527, 3.191, 13.427], [-10.132, 1.595, 13.427], [-4.836, 5.983, 13.427], [-9.441, 4.387, 13.427], [-9.787, 2.991, 11.338], [-4.49, 7.379, 11.338], [-5.181, 4.587, 11.338], [-9.096, 5.783, 11.338], [-1.957, 0.598, 11.338], [-6.563, -0.997, 11.338], [-1.266, 3.39, 11.338], [-5.872, 1.795, 11.338], [-2.188, 8.177, 11.612], [-4.26, -0.199, 11.612], [-6.793, 6.581, 11.612], [-8.866, -1.795, 11.612], [-3.569, 2.592, 11.612], [-8.175, 0.997, 11.612], [-2.878, 5.384, 11.612], [-7.484, 3.789, 11.612], [-7.829, 2.393, 9.509], [-2.533, 6.78, 9.509], [-3.224, 3.988, 9.509], [-7.139, 5.185, 9.509], [0.0, 0.0, 9.509], [-4.606, -1.595, 9.509], [-8.52, -0.399, 9.509], [-3.915, 1.197, 9.509], [-9.441, 4.387, 9.219], [-2.303, -0.798, 9.219], [-4.836, 5.983, 9.219], [-6.908, -2.393, 9.219], [-1.612, 1.994, 9.219], [-6.218, 0.399, 9.219], [-10.132, 1.595, 9.219], [-5.527, 3.191, 9.219], [-5.872, 1.795, 7.094], [-9.787, 2.991, 7.094], [-1.266, 3.39, 7.094], [-5.181, 4.587, 7.094], [-9.096, 5.783, 7.094], [-4.49, 7.379, 7.094], [-6.563, -0.997, 7.094], [-1.957, 0.598, 7.094], [-7.484, 3.789, 7.445], [-2.188, 8.177, 7.445], [-2.878, 5.384, 7.445], [-6.793, 6.581, 7.445], [-8.866, -1.795, 7.445], [-4.26, -0.199, 7.445], [-8.175, 0.997, 7.445], [-3.569, 2.592, 7.445]]}}], "notes_on_the_results": {"known_limit": "For monolayer PtSe₂ on CuZn(110), the barriers depend on where in the sheet its HSE06 edges are lined up. If r²SCAN+rVV10's potential is read at the face that is away from the contact, in place of the innermost atoms, the electron barrier is about 0.28 eV lower, and the hole barrier as much higher, which is 16% of the sheet's gap. Which reading is the better is untested here, so that is an uncertainty, and not a correction. Both come from the same runs of our DFT code, and differ because the contact doesn't shift the potential evenly through the sheet.", "notes": ["some of the sheet's atoms lie about a bond's length from the contact's, so mixed states may lie in its gap"]}, "run_times": ["starting structure from the learned potential PET-MAD, 2 runs (104 to 120 atoms): 134 to 167 s each on 16 vCPUs (AMD EPYC).", "r²SCAN+rVV10 relaxation in our DFT code, 2 runs (104 to 120 atoms): 500 to 890 s each on 60 vCPUs (AMD EPYC, Intel Xeon).", "r²SCAN+rVV10 single point in our DFT code, 2 runs (104 to 120 atoms): 261 to 281 s each on 60 vCPUs (Intel Xeon).", "r²SCAN+rVV10 single points on the whole and its two parts in our DFT code, 2 runs (104 to 120 atoms): 187 to 341 s each on 60 vCPUs (AMD EPYC, Intel Xeon)."]}